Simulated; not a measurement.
{"formula": "Ca3FeN3", "space_group": "P6_3/m", "property": "altermagnetism and spin splitting", "method": {"name": "r²SCAN", "program": "dft", "known_error": "Its classing of a given order agreed with a second analysis for all 137 antiferromagnets in our tests, so it is as sure as the calculated order and structure."}, "notes": ["In the calculated order, spins are opposed in all of the Fe–Fe pairs at 4.82 Å and in none at 4.96 Å. The real crystal's pattern can be another.", "The remaining notes are on the crystal's structure and ground state.", "r²SCAN can give a metal moments that are too large, or that the real one lacks, and can choose the wrong order."], "caution": "The crystal's structure or ground state is in some doubt; see the notes after the results.", "structure": {"cell": {"a": 7.166, "c": 4.963}, "sites": [["Ca", "6h", 0.3597, 0.0844, 0.25], ["Fe", "2c", "1/3", "2/3", 0.25], ["N", "6h", 0.1045, 0.6969, 0.25]], "relaxed_in": "r²SCAN", "starting_structure": "a calculated one from the Materials Project"}, "values": {"is_altermagnet": false, "largest_spin_moment_within_a_sphere_μB": 1.9}, "ground_state": {"method": "r²SCAN", "program": "dft", "energy_above_hull_meV_per_atom": 0, "magnetic_order": "antiferromagnetic"}, "notes_on_the_results": {"notes": ["It isn't an altermagnet, since an inversion takes one spin's atoms to the other's, which makes the two spins' bands the same at every k-point. None of the orders that were searched is one.", "The remaining notes are on the crystal's structure and ground state.", "The Fe ions lie on a symmetry axis and, by a rough count from the net moment, may have their d level partly filled. Uniform strains that split it led to no clearly lower state, but no run started from a Jahn–Teller distortion that alternates from ion to ion. So r²SCAN could have missed a gap that needs such a distortion, or an order of the orbitals or charges.", "The ground state's bands, in r²SCAN, touch or overlap only slightly, and that functional can close a real gap."]}}